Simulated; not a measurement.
{"series": "Hf0.5Zr0.5O2 with 4 Al on cation sites, 2 X on cation sites and 2 anion vacancies, in a cell of 32 formula units, stress-free", "what_changes": "the element X", "about": "These values are gathered from the members' own records, and the series may have further members that aren't given here. A pair of members is compared in the methods that have both. The methods disagree on it if two put it in opposite orders, each by more than any stated margin, and it's otherwise too close to tell if one is within that margin. Signs are counted likewise. A percentage is null where the mean size is within the margin. Agreement between methods doesn't show that they're right.", "quantities": [{"quantity": "the monoclinic (P2₁/c) phase's energy over the polar phase's, in meV per formula unit", "methods_and_checks": ["DFT, from structures that the learned potential PET-MAD proposed. Each semilocal functional has its own relaxations, and any other method is a single point on those of r²SCAN+rVV10. The nearest checks against measurements follow, for r²SCAN+rVV10. The tetragonal phase's energy over the monoclinic's at 0 K, against the heats of that change in hot HfO2 and ZrO2: 28% too high on 2 values (mark 30%); the change is 98% off. This missed our marks. Whether the dopants with which one lab found a high remanent polarisation (Y, La, Sr, Ba, Nd, Sm and Er) favour polar over monoclinic HfO2, at 6.25%, more than those with a low one (Al, Ga, In, Mg, Co and Ni): 42 of 42 pairs go the right way. This met our marks. The order within either group wasn't tested. Which way HfO2's phases move with more Y, Sr, Ba, Mg or Ce, against experiment: 5 of 6 go the right way. This met our marks. The wrong one is Mg's."], "members": [{"member": "Si", "note": "Its own record lists a doubt. The cell that is listed as the polar phase is strongly distorted, and lies 26% of the way to the monoclinic phase.", "r²SCAN": -96.9, "PBEsol": -84.9, "LDA": -71.3, "HSE06": -112.9}, {"member": "Ge", "note": "The polar phase isn't kept in r²SCAN. Its own record lists a doubt. The cell that is listed as the polar phase is strongly distorted, and lies 25% of the way to the monoclinic phase.", "PBEsol": -76.1, "LDA": -70.6, "HSE06": -85.6}, {"member": "Ce", "r²SCAN+rVV10": -39.1, "r²SCAN": -53.0, "PBEsol": -48.9, "LDA": -37.0, "HSE06": -62.9}, {"member": "Ti", "note": "Its own record lists a doubt. Of two searches for the stress-free polar phase, before any neutral vacancy was added, the less distorted cell was kept, which lay 20% of the way to another phase or variant. The other, at 33%, was 5 meV per formula unit lower in r²SCAN+rVV10.", "r²SCAN+rVV10": -55.8, "r²SCAN": -64.0, "PBEsol": -69.8, "LDA": -62.8, "HSE06": -75.1}]}, {"quantity": "the tetragonal (P4₂/nmc) phase's energy over the polar phase's, in meV per formula unit", "methods_and_checks": ["DFT, from structures that the learned potential PET-MAD proposed. Each semilocal functional has its own relaxations, and any other method is a single point on those of r²SCAN+rVV10. The nearest checks against measurements follow, for r²SCAN+rVV10. The tetragonal phase's energy over the monoclinic's at 0 K, against the heats of that change in hot HfO2 and ZrO2: 28% too high on 2 values (mark 30%); the change is 98% off. This missed our marks. Whether the dopants with which one lab found a high remanent polarisation (Y, La, Sr, Ba, Nd, Sm and Er) favour polar over monoclinic HfO2, at 6.25%, more than those with a low one (Al, Ga, In, Mg, Co and Ni): 42 of 42 pairs go the right way. This met our marks. The order within either group wasn't tested. Which way HfO2's phases move with more Y, Sr, Ba, Mg or Ce, against experiment: 5 of 6 go the right way. This met our marks. The wrong one is Mg's."], "members": [{"member": "Si", "note": "Its own record lists a doubt. The cell that is listed as the polar phase is strongly distorted, and lies 26% of the way to the monoclinic phase. The cell that is listed as tetragonal is so only on average. It has distorted with the cell's own period, and only 56% of the Hf and Zr that could have eight bonds keep them. An undistorted tetragonal phase would lie higher.", "r²SCAN": -107.1, "PBEsol": -94.4, "LDA": -98.3, "HSE06": -112.3}, {"member": "Ge", "note": "The polar phase isn't kept in r²SCAN. Its own record lists a doubt. The cell that is listed as the polar phase is strongly distorted, and lies 25% of the way to the monoclinic phase. The cell that is listed as tetragonal is so only on average. It has distorted with the cell's own period, and only 56% of the Hf and Zr that could have eight bonds keep them. An undistorted tetragonal phase would lie higher.", "PBEsol": -78.6, "LDA": -92.0, "HSE06": -80.9}, {"member": "Ce", "note": "Its own record lists a doubt. The cell that is listed as tetragonal is so only on average. It has distorted with the cell's own period, and only 46% of the Hf and Zr that could have eight bonds keep them. An undistorted tetragonal phase would lie higher.", "r²SCAN+rVV10": -52.3, "r²SCAN": -54.8, "PBEsol": -49.0, "LDA": -53.9, "HSE06": -60.7}, {"member": "Ti", "note": "Its own record lists a doubt. Of two searches for the stress-free polar phase, before any neutral vacancy was added, the less distorted cell was kept, which lay 20% of the way to another phase or variant. The other, at 33%, was 5 meV per formula unit lower in r²SCAN+rVV10.", "r²SCAN+rVV10": -42.8, "r²SCAN": -41.1, "PBEsol": -41.0, "LDA": -47.6, "HSE06": -44.0}]}, {"quantity": "the polar phase's gap, in eV", "methods_and_checks": ["DFT, from structures that the learned potential PET-MAD proposed. Each semilocal functional has its own relaxations, and any other method is a single point on those of r²SCAN+rVV10. The gap counts a defect's level. The nearest checks against measurements follow. The HSE06 gap, against a film of Hf0.5Zr0.5O2: 6% too high on 1 value (mark 10%). This met our marks."], "members": [{"member": "Si", "note": "Its own record lists a doubt. The cell that is listed as the polar phase is strongly distorted, and lies 26% of the way to the monoclinic phase.", "r²SCAN+rVV10": 3.68, "r²SCAN": 3.69, "PBEsol": 3.27, "LDA": 3.25, "HSE06": 4.78}, {"member": "Ge", "note": "The polar phase isn't kept in r²SCAN. Its own record lists a doubt. The cell that is listed as the polar phase is strongly distorted, and lies 25% of the way to the monoclinic phase.", "r²SCAN+rVV10": 4.14, "PBEsol": 3.51, "LDA": 3.52, "HSE06": 5.24}, {"member": "Ce", "r²SCAN+rVV10": 1.88, "r²SCAN": 1.89, "PBEsol": 1.67, "LDA": 1.69, "HSE06": 3.4}, {"member": "Ti", "note": "Its own record lists a doubt. Of two searches for the stress-free polar phase, before any neutral vacancy was added, the less distorted cell was kept, which lay 20% of the way to another phase or variant. The other, at 33%, was 5 meV per formula unit lower in r²SCAN+rVV10.", "r²SCAN+rVV10": 3.2, "r²SCAN": 3.28, "PBEsol": 2.82, "LDA": 2.79, "HSE06": 4.46}], "agreement": {"margin": 0.03, "all methods": {"on_each_member's_sign": {"agree": 4, "disagree": 0}, "on_each_pair's_order": {"agree": 6, "disagree": 0}}, "PBEsol against r²SCAN+rVV10": {"on_each_member's_sign": {"agree": 4, "disagree": 0}, "on_each_pair's_order": {"agree": 6, "disagree": 0}, "mean_difference": -0.408, "mean_absolute_difference_as_percent_of_the_mean_size": 12.6, "mean_absolute_difference_in_changes_between_members_as_percent_of_their_mean_size": 17.8}, "LDA against r²SCAN+rVV10": {"on_each_member's_sign": {"agree": 4, "disagree": 0}, "on_each_pair's_order": {"agree": 6, "disagree": 0}, "mean_difference": -0.412, "mean_absolute_difference_as_percent_of_the_mean_size": 12.8, "mean_absolute_difference_in_changes_between_members_as_percent_of_their_mean_size": 18.0}, "HSE06 against r²SCAN+rVV10": {"on_each_member's_sign": {"agree": 4, "disagree": 0}, "on_each_pair's_order": {"agree": 6, "disagree": 0}, "mean_difference": 1.25, "mean_absolute_difference_as_percent_of_the_mean_size": 38.6, "mean_absolute_difference_in_changes_between_members_as_percent_of_their_mean_size": 19.6}, "r²SCAN against r²SCAN+rVV10": {"on_each_member's_sign": {"agree": 3, "disagree": 0}, "on_each_pair's_order": {"agree": 3, "disagree": 0}, "mean_difference": 0.0333, "mean_absolute_difference_as_percent_of_the_mean_size": 1.1, "mean_absolute_difference_in_changes_between_members_as_percent_of_their_mean_size": 3.9}}}, {"quantity": "the barrier on the lowest free path found, in meV per formula unit", "methods_and_checks": ["DFT, from structures that the learned potential PET-MAD proposed. Each semilocal functional has its own relaxations, and any other method is a single point on those of r²SCAN+rVV10. A barrier is its top over the starting state, so it leaves out the larger climb from any lower structure on the way. On a free path the rows of atoms needn't reverse in step, so its barrier depends on the cell's size. The main method is r²SCAN+rVV10. The other methods have only the saddle that is highest in the main one. Barriers have no measured values. The nearest checks against measurements follow, for r²SCAN+rVV10. The steepest slope of a uniform reversal's energy against its polarisation, on the route where it's least, against the coercive fields along c of (111) HfO2 films with Ce, Y or Zr: 7.7 times as large on 5 values (mark 50%). This missed our marks. Films switch by nuclei and moving walls."], "members": [{"member": "Si", "note": "No value, for a reason that its own record gives."}, {"member": "Ge", "note": "The polar phase isn't kept in r²SCAN. Not every route had a reversed state to search towards. Its own record lists a doubt. The cell that is listed as the polar phase is strongly distorted, and lies 25% of the way to the monoclinic phase. In PBEsol and LDA no saddle was found near the free path's top, so it has no value there. In PET-MAD the free path passes through a structure 13 meV per formula unit below both polar states. The barrier that is given counts from the start, and the climb out of that structure is larger. On the free path HSE06 has only a point at the r²SCAN+rVV10 top, and is much lower there. Its own top may lie elsewhere on that path and be higher.", "HSE06": 3.0}, {"member": "Ce", "note": "Not every route had a reversed state to search towards.", "r²SCAN+rVV10": 55.4, "r²SCAN": 54.7, "PBEsol": 54.9, "LDA": 56.8, "HSE06": 58.1}, {"member": "Ti", "note": "Not every route had a reversed state to search towards. Its own record lists a doubt. Of two searches for the stress-free polar phase, before any neutral vacancy was added, the less distorted cell was kept, which lay 20% of the way to another phase or variant. The other, at 33%, was 5 meV per formula unit lower in r²SCAN+rVV10.", "r²SCAN+rVV10": 11.2, "r²SCAN": 11.5, "PBEsol": 10.3, "LDA": 6.4, "HSE06": 12.4}]}]}